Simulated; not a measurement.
{"formula": "Ca2MgAs2", "space_group": "Cmc2_1", "property": "self-trapping of a carrier as a small polaron", "of": {"carrier": "electron"}, "method": {"name": "r²SCAN+rVV10 supercell at one k-point, searched from several distortions in PBEsol, with the carrier's self-interaction avoided by taking its energy from an orbital of the distorted, neutral cell and its forces from a run with a twentieth of it", "program": "VASP 6.6.1, with our DFT code for the permittivities", "known_error": "In 34 cases in oxides and halides, of which only three were free holes, it agreed with measurement on whether a carrier traps itself."}, "notes": ["A starting distortion around a single atom was calculated for Ca, and for no other element.", "Only a few of the crystal's bonds and sites were distorted, so a trap elsewhere isn't ruled out.", "The remaining notes are on the crystal's structure and ground state.", "The gap in r²SCAN+rVV10 is typically 20 to 30% too narrow, by our tests."], "values": {"trapping_energy_eV": 0.0}, "structure": {"cell": {"a": 4.284, "b": 16.198, "c": 7.205}, "sites": [["Ca", "4a", 0, 0.0345, 0], ["Ca", "4a", 0, 0.2013, 0.3364], ["Mg", "4a", 0, 0.4022, 0.157], ["As", "4a", 0, 0.1767, 0.7513], ["As", "4a", 0, 0.4383, 0.7918]], "relaxed_in": "r²SCAN+rVV10", "starting_structure": "a calculated one, made by putting other elements into a structure from the Materials Project or the Crystallography Open Database and relaxing it with the learned potential PET-OMat"}, "ground_state": {"method": "r²SCAN+rVV10", "program": "our DFT code", "energy_above_hull_meV_per_atom": 0, "magnetic_order": "none"}, "notes_on_the_results": {"notes": ["The supercell has 50 atoms, and its images lie 11.0 Å apart. In that cell, at one mean-value k-point, away from Γ, VASP relaxed three starting distortions with PBEsol, in which none bound the electron, and then the likeliest of them with r²SCAN+rVV10. In r²SCAN+rVV10, at that k-point, the undistorted cell's lowest empty orbital is 79% on Ca and 16% on As, counting only what lies within spheres about the atoms, which would miss much of it if it is s-like.", "No self-trapped electron was found. From the likeliest starting structure it spread too far to count as localised in both functionals, even when the forces that it exerts on the atoms were artificially increased. So the trapping energy is given as 0. A large polaron, wider than the cell, isn't ruled out."]}, "run_times": {"this_property": ["Our DFT code, r²SCAN single point, 2 runs (10 atoms): 10 s (48 k-points) and 23 s (162 k-points) on 4 vCPUs (AMD EPYC).", "Our DFT code, r²SCAN single point with band energies, 4 runs (10 atoms, 48 k-points): from 9 s (bands at 7 k-points) to 32 s (bands at 67 k-points) on 4 vCPUs (AMD EPYC), summing to 66 s.", "Our DFT code, r²SCAN DFPT Γ-point phonons, permittivity and Born charges with their ground state (10 atoms, 60 k-points, further k-points of its own for the field's response): 41 s on 16 vCPUs (AMD EPYC)."]}}